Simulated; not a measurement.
{"fragment": "AlH(N(CH3)2)", "formula": "AlC2H7N", "face": "IrAl(110)", "about": "Part of a network of reactions for the thermal atomic layer deposition of IrAl on itself. The slab was cut from the crystal at rev-vdW-DF2's lattice (a = 3.006 Å), and is 6.5 Å thick, with its lowest 50% of atoms held and Al and Ir outermost. In rev-vdW-DF2 it had the lowest surface energy, by only 1 to 3%, of 8 endings of 5 low-index faces that aren't polar, each in its smallest cell, at chemical potentials midway between those of the film's equilibria with its two neighbouring solids. In rev-vdW-DF2's tests of this slab with Cl, CO and an adatom, a finer k-mesh than the energies' moved an energy of adsorption by up to 0.04 eV (2.2%), a wider cell (where the site was the same) by 0.02 eV (1.0%), and more held layers by 0.08 eV (4.1%), where the percentages are of those energies' mean size.", "method": "Plane-wave PAW DFT. rev-vdW-DF2 made the structures and vibrations, from starts that learned potentials proposed, and r²SCAN+rVV10, optB88-vdW and RPBE are single points on those structures. optB88-vdW is close kin to rev-vdW-DF2, so their agreement shows little, and RPBE has no dispersion, so it binds large fragments too weakly. A star marks what is adsorbed. Each fragment is alone in its cell on a clean face, where a film that grows is crowded and rough. Energies are electronic, with no zero-point energy unless they say so. The slab is Al32Ir32, with its lowest 32 atoms held, in a cell of 1.02 nm² by 25 Å, with a dipole correction. Its k-mesh is 2×2 shifted for structures and 3×3 for energies, which are extrapolated from a Gaussian smearing of 0.2 eV. Each energy had a search for lower electronic states. rev-vdW-DF2's also tested for a magnet, and the other methods have spin only where it found one. Free molecules and solids were relaxed in rev-vdW-DF2 too, in cells and meshes of their own, and each method has one cutoff for them and the slab. Atoms count as bonded within 1.22 times the sum of their covalent radii plus 0.1 Å, and hollows of different stacking aren't told apart. Wavenumbers are with the slab held still, so by the reduced mass the stretch of a bond to one of its atoms is too low, by up to about half where that atom is much the lighter.", "search": "The learned potential PET-MAD relaxed 112 starts, which were made by docking it at random sites. It then tried 64 changes to the lowest. Another learned potential relaxed 144 more starts. DFT relaxed 7 of the proposed structures.", "known_errors": ["Against 9 binding energies of H, O and small molecules on Ru, Rh and Ir, derived from measurements, the mean absolute error was 0.33 eV (29% of the mean size) in rev-vdW-DF2, 0.49 (43%) in r²SCAN+rVV10, 0.33 (29%) in optB88-vdW and 0.29 (25%) in RPBE. In rev-vdW-DF2, all of them were too strong. RPBE's error is mostly that of NH₃ and two alkanes, which it binds too weakly or not at all. In rev-vdW-DF2, 7 differences between them of over 0.2 eV (0.61 on average) were 25% off, and 100% had the right sign. So rev-vdW-DF2 missed our pass mark (0.2 eV and 25%, with differences under 50% off and 85% right in sign). Trends between faces are barely tested. No measured case had a halogen, a precursor or a large ligand, or was on Mo or a compound.", "In all 26 whole reactions that were checked against tabulated enthalpies (of metal halides, carbonyls and RuO₄), all four methods put the way from the gaseous precursor to the film too far uphill, by a mean 1.6 to 1.9 eV a molecule (47% to 57% of the mean size). Their spread doesn't show this error, and how it's shared among the steps is unknown.", "A random 75 early fragments were searched again, about three times as hard and from another seed. In rev-vdW-DF2 that found a state over 0.1 eV lower (3% of a mean formation energy) in 6 of them, by at most 0.8 eV. The larger ones among them had had about 50 to 65 starts on PET-MAD, where later ones have 112."], "first_starts_that_became_something_else_on_PET-MAD": {"Al(N(CH3)2)* + H*": 75, "Al* + N(CH3)2* + H*": 1}, "formation_energy_eV": {"reaction": "Al(solid) + 2 CH4(g) + NH3(g) → AlH(N(CH3)2)* + 2 H2(g)", "rev-vdW-DF2": -0.88, "r²SCAN+rVV10": -0.98, "optB88-vdW": -0.96, "RPBE": 0.02, "range": "1.00 eV, 141% of their mean size (0.10 eV without RPBE)", "signs": "too near zero to tell"}, "in_rev-vdW-DF2": {"bonded": "Al to 2 Al and 2 Ir; H to 1 Ir", "bonds_to_the_slab_Å": {"Al1–Ir(s)": [2.4, 2.52], "Al1–Al(s)": [2.89, 2.95], "H11–Ir(s)": [1.64]}, "own_bonds_Å": {"Al1–N6": 1.78, "C2–N6": 1.45, "N6–C7": 1.46}, "bader_charge_e": 1.08, "bader_charges_e": {"Al1": 2.04, "C2": 0.36, "N6": -1.43, "C7": 0.35}, "work_function_eV": {"clean": 5.22, "with_it": 4.57}, "d_band_centre_of_the_bonded_atoms_when_clean_eV": -1.69, "largest_move_of_a_slab_atom_Å": 0.2, "wavenumbers_cm-1": "35 54 55 130 156 188 191 233 248 280 287 389 597 668 981 1054 1076 1123 1153 1265 1399 1422 1423 1431 1449 1469 1951 2875 2880 2907 2917 2986 2993", "poses_and_their_eV_above_it_on_the_structures_mesh": [["Al to 2 Al and 2 Ir; H to 1 Ir", 0.0], ["Al to 2 Al and 2 Ir; N to 1 Al", 0.31], ["Al to 2 Al and 2 Ir; N to 1 Ir", 0.75]], "structure_Å": "Al1 0.00 0.00 1.81; C2 -0.80 -0.93 4.41; H3 -1.53 -0.41 5.05; H4 -1.34 -1.66 3.80; H5 -0.12 -1.50 5.09; N6 -0.05 0.00 3.59; C7 0.67 0.99 4.36; H8 1.41 0.51 5.04; H9 1.22 1.68 3.70; H10 -0.01 1.59 4.99; H11 -0.92 -1.86 1.52; Al(s) -1.85 1.14 -0.09; Al(s) 1.76 -1.41 -0.10; Ir(s) 0.82 1.07 -0.17; Ir(s) -0.96 -1.40 -0.05"}, "notes_on_the_results": {"doubts": ["It is 0.31 eV higher in rev-vdW-DF2 in the lowest pose found with no bond past the usual limit."]}, "run_times": ["a search for a fragment's poses with the learned potential PET-MAD (75 atoms): 537 s on 16 vCPUs (AMD EPYC).", "relaxations with a learned potential, and not DFT (75 atoms): 30 s on one shared H100.", "rev-vdW-DF2 relaxation of a slab, 8 runs (64 to 75 atoms): 18 to 1,150 s each on 16 vCPUs (AMD EPYC, Intel Xeon).", "rev-vdW-DF2 single point on a slab, with a search for lower electronic states, 3 runs (64 to 75 atoms): 13 to 194 s each on 16 vCPUs (AMD EPYC).", "r²SCAN+rVV10 single point on a slab, with a search for lower electronic states, 2 runs (64 to 75 atoms): 79 to 97 s each on 16 vCPUs (AMD EPYC).", "optB88-vdW single point on a slab, with a search for lower electronic states, 2 runs (64 to 75 atoms): 30 to 39 s each on 16 vCPUs (AMD EPYC).", "RPBE single point on a slab, with a search for lower electronic states, 2 runs (64 to 75 atoms): 19 to 24 s each on 16 vCPUs (AMD EPYC).", "rev-vdW-DF2 force constants of an adsorbate by finite differences in the DFT code, 2 runs (75 atoms): 339 to 421 s each on 16 vCPUs (AMD EPYC)."]}